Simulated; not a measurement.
{"formula": "BaAgSF", "space_group": "P4/nmm", "property": "dielectric response", "method": {"name": "r²SCAN perturbation theory, at 0 K", "program": "dft", "known_error": "In our tests against measurements, in r²SCAN, electronic permittivities under 5, in transition metals' compounds, were typically 10% off (4 crystals), and static ones under 20 were 4% off (85, mostly measured at room temperature)."}, "notes": ["The indices and the reflectance, at normal incidence, hold well below the gap and above the vibrations, and the polarisability is by Clausius and Mossotti's relation. A single permittivity is a mean over directions, and the single index and the reflectance follow from the mean electronic permittivity. The principal indices are listed lowest first, and the birefringence is their spread.", "Tensors have x along a and y in the plane of a and b, and a Born tensor is that of the atom at its site's listed position, with a row for each direction of the field.", "The listed frequencies are harmonic, at Γ and transverse, with each degenerate set given once. Stability away from Γ wasn't calculated.", "The remaining notes are on the crystal's structure and ground state.", "r²SCAN puts Cu's and Ag's filled d levels too high, so such a compound's gap is typically 0.6 to 1.1 eV too narrow, and can close."], "structure": {"origin_choice": 2, "cell": {"a": 4.245, "c": 9.367}, "sites": [["Ag", "2a", 0.75, 0.25, 0], ["Ba", "2c", 0.25, 0.25, 0.3339], ["S", "2c", 0.25, 0.25, 0.8238], ["F", "2b", 0.75, 0.25, 0.5]], "relaxed_in": "r²SCAN", "starting_structure": "a calculated one from the Materials Project"}, "values": {"static_permittivity": 15.9, "electronic_permittivity": 4.7, "ionic_permittivity": 11.2, "refractive_index": 2.17, "principal_refractive_indices": [2.009, 2.242, 2.242], "birefringence": 0.233, "reflectance_below_the_gap": 0.136, "electronic_polarisability_Å3_per_formula_unit": 11.1, "static_permittivity_tensor": [[17.7, 0, 0], [0, 17.7, 0], [0, 0, 12.3]], "electronic_permittivity_tensor": [[5.03, 0, 0], [0, 5.03, 0], [0, 0, 4.04]], "born_charges_e": [{"site": "Ag", "mean": 0.98, "tensor": [[1.22, 0, 0], [0, 1.22, 0], [0, 0, 0.52]]}, {"site": "Ba", "mean": 2.94, "tensor": [[2.76, 0, 0], [0, 2.76, 0], [0, 0, 3.32]]}, {"site": "S", "mean": -2.24, "tensor": [[-2.56, 0, 0], [0, -2.56, 0], [0, 0, -1.6]]}, {"site": "F", "mean": -1.69, "tensor": [[-1.41, 0, 0], [0, -1.41, 0], [0, 0, -2.25]]}], "infrared_active_frequencies_cm-1": [44, 86, 127, 156, 205, 293], "permittivity_that_each_adds": [1.43, 0.42, 5.83, 1.96, 1.19, 0.38], "other_optical_frequencies_cm-1": [63, 73, 86, 135, 187, 211, 242, 261], "highest_polar_longitudinal_frequency_cm-1": 353}, "ground_state": {"method": "r²SCAN", "program": "dft", "energy_above_hull_meV_per_atom": 0, "magnetic_order": "none"}, "notes_on_the_results": {"notes": ["Of the 11.2 that the ions add to the mean permittivity, 5.83 comes from the vibration at 127 cm⁻¹ (kinetic energy 87% S and 11% Ba), 1.96 from that at 156 cm⁻¹ (69% S, 13% Ag and 13% F) and 1.43 from that at 44 cm⁻¹ (62% Ag and 32% Ba). The polar vibrations' mean frequency, weighted by what each adds and taken over inverse squares, is 94 cm⁻¹.", "The lowest optical vibration's kinetic energy is 62% Ag and 32% Ba, and the highest one's 78% F and 15% S.", "The structure's symmetry forbids piezoelectricity."]}, "run_times": {"this_property": ["r²SCAN DFPT Γ-point phonons, permittivity and Born charges with their ground state (8 atoms, 100 k-points, 400-point k-mesh for the field's response in a reduced basis): 61 s on 16 vCPUs (AMD EPYC)."]}}